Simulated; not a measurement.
{"formula": "BaFe2Si2", "space_group": "I4/mmm", "property": "orbital make-up of the electronic states", "method": {"name": "r²SCAN, with Löwdin's projections of the states", "program": "our DFT code", "known_error": "In our tests on 61 crystals, our DFT code and VASP agreed within 0.05 eV on a centre and 1 point on a share nine times in ten, but another choice of orbitals often changes a share by 10 to 60% of itself, and typically moves a centre by 0.1 eV, or by 0.3 for an early metal's d and 0.7 for a metal's p."}, "notes": ["Our DFT code projects the states on free atoms' orbitals, made orthogonal by Löwdin's method, and our own script averages over energy, so counts and shares are approximate.", "A shell's centre is the mean energy of the middle 80% of its filled states, over all its element's atoms, and its marks are the means around their 10% and 90% points. Its count includes its share of the bonds, so a formally empty shell has one too.", "Energies are from the Fermi level, and states are counted down to −12 eV, or −17 for Ba 5p and Si 3p. A shell may have gaps between its marks, so its centre is a mean and needn't be a level. Weight in a distant band can pull a mark far out, and the centre too.", "Densities of states are of both spins, and are converged to about 5%, except beside narrow peaks and in dips. Those at the Fermi level are averaged over about 0.1 eV, so beside a steep edge they take in its tail.", "The rest of the states lies in shells that aren't named, such as most elements' outer s, or in no orbital, as between the atoms. Most metals' empty p shells aren't projected on, so their neighbours' counts and shares take in part of that weight.", "The empty d shell of Ba is projected on for the shares, and not for the counts.", "The d shell of Ba is wide enough to take in part of the neighbours' states, so its weight at the Fermi level can be too high.", "These states are calculated without spin–orbit coupling, which would split Ba 5p.", "The remaining notes are on the crystal's structure and ground state.", "r²SCAN puts the magnetic metals Cr, Fe and Co too low in energy beside many of their compounds, so one that has been made can seem unstable, most of all where that element is among its competing phases.", "r²SCAN can give a metal moments that are too large, or that the real one lacks, and can choose the wrong order."], "caution": "The crystal's structure or ground state is in some doubt; see the notes after the results.", "values": {"filled_shells": {"Ba 5p": {"electrons_per_atom": 6.0, "centre_eV": -13.45, "lower_mark_eV": -13.7, "upper_mark_eV": -12.7}, "Fe 3d": {"electrons_per_atom": 6.9, "centre_eV": -2.41, "lower_mark_eV": -4.0, "upper_mark_eV": -0.5}, "Si 3p": {"electrons_per_atom": 3.4, "centre_eV": -2.72, "lower_mark_eV": -5.0, "upper_mark_eV": -1.0}}, "states_at_the_fermi_level_per_eV_per_atom": 0.36, "mean_states_per_eV_per_atom_in_ranges_from_the_fermi_level": {"−1.5 to 0 eV": 0.73, "−0.3 to 0 eV": 0.62, "0 to 0.3 eV": 0.42, "0 to 1.5 eV": 0.71}, "shares_at_the_fermi_level_percent": {"Fe 3d": 71, "Si 3p": 13, "Ba 5d": 10, "the rest": 6}, "states_at_the_fermi_level_per_eV_per_atom_of_its_element": {"Ba 5d": 0.17, "Fe 3d": 0.65, "Si 3p": 0.12}}, "structure": {"cell": {"a": 4.184, "c": 11.596}, "sites": [["Ba", "2a", 0, 0, 0], ["Fe", "4d", 0, 0.5, 0.25], ["Si", "4e", 0, 0, 0.3341]], "relaxed_in": "r²SCAN", "starting_structure": "a calculated one from the Alexandria database"}, "ground_state": {"method": "r²SCAN", "program": "our DFT code", "energy_above_hull_meV_per_atom": 139, "magnetic_order": "antiferromagnetic"}, "notes_on_the_results": {"notes": ["Within 1.5 eV of the Fermi level the density of states, per eV and atom and averaged over about 0.1 eV, is highest (1.32) at −0.35 eV. It stays above half of that from −0.53 to −0.18 eV. Within 1.5 eV of the Fermi level it is lowest (0.31) at −0.70 eV.", "The remaining notes are on the crystal's structure and ground state.", "In its magnetic order, a distortion shifts atoms by up to 0.02 Å, which is averaged out in the structure that is given."]}, "run_times": {"this_property": ["Our DFT code, r²SCAN single point with density of states, 2 runs (20 atoms, 243 k-points, 768-point k-mesh for the density of states, spin-polarised): 86 to 94 s each on 16 vCPUs (Intel Xeon).", "Of these, the runs added for the analysis of the shells (methods run: r²SCAN) used 25 vCPU-minutes.", "Of these, the runs added for the analysis of the Fermi level (methods run: r²SCAN) used 23 vCPU-minutes.", "A calculation may also rest on runs that weren't added for it."]}}